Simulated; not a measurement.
{"formula": "LiGaS2", "space_group": "Pna2_1", "property": "the gap and the moments in a hybrid functional", "method": {"name": "a hybrid functional, starting from the crystal as relaxed in r²SCAN", "program": "dft", "settings": {"hybrid": "r2SCAN0"}, "run_in": "r²SCAN0", "as_run": ["The DFT code calculated the crystal as relaxed in r²SCAN, with no atom moved, in r²SCAN0, which has 25% exact exchange at every range, with the rest of exchange and correlation from r²SCAN."], "in_general": "Bands and any moments are made self-consistent in the hybrid from the ground state's magnetic order, with atoms held and without spin–orbit coupling. The less a crystal screens, the more exact exchange it needs. In our tests against 125 nonmagnetic solids' measured gaps, HSE06 was mostly nearer where PBE0 gave under 5 eV, which averaged 0.5 too wide. PBE0 was nearer above. Beyond 6.5 eV both fell short. The DFT code gives the levels and the moments, and our own scripts find the band edges among them."}, "notes": ["The DFT code calculated the crystal as relaxed in r²SCAN, with no atom moved, in r²SCAN0, which has 25% exact exchange at every range, with the rest of exchange and correlation from r²SCAN."], "values": {"band_gap_by_r²SCAN0_in_eV": 5.26}, "structure": {"cell": {"a": 6.532, "b": 7.87, "c": 6.244}, "sites": [["Li", "4a", 0.0854, 0.1224, 0], ["Ga", "4a", 0.0734, 0.626, 0.0037], ["S", "4a", 0.0663, 0.6163, 0.3699], ["S", "4a", 0.0944, 0.1363, 0.3892]], "relaxed_in": "r²SCAN", "starting_structure": "a measured one from the Crystallography Open Database"}, "notes_on_the_results": {"notes": ["Band gap (r²SCAN0): 5.26 eV, direct, at Γ. r²SCAN's own gap is 3.66 eV, and direct."]}, "run_times": {"this_calculation": ["r²SCAN0 single point with band energies (16 atoms, 3×3×3 k-mesh, bands at 7 k-points): 38 s on 16 vCPUs (AMD EPYC)."]}}